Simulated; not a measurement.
{"step": "Al(acac)(CH3)2* → Al(acac)(CH3)* + CH3*", "abbreviations": {"acac": "acetylacetonate, C5H7O2"}, "face": "Pt(111)", "about": "Part of a network of reactions for the thermal atomic layer deposition of Pt on itself. The slab was cut from the crystal at rev-vdW-DF2's lattice (a = 3.954 Å), and is 6.8 Å thick, with its lowest 50% of atoms held. In rev-vdW-DF2's tests of this slab with Cl, CO and an adatom, a finer k-mesh than the energies' moved an energy of adsorption by up to 0.02 eV (1.5%), a wider cell (where the site was the same) by 0.03 eV (1.7%), and more held layers by 0.04 eV (2.7%), where the percentages are of those energies' mean size.", "method": "Plane-wave PAW DFT in our DFT code. rev-vdW-DF2 made the structures and vibrations, from starts that learned potentials proposed, and r²SCAN+rVV10, optB88-vdW and RPBE are single points on those structures. optB88-vdW is close kin to rev-vdW-DF2, so their agreement shows little, and RPBE has no dispersion, so it binds large fragments too weakly. A star marks what is adsorbed. Each fragment is alone in its cell on a clean face, where a film that grows is crowded and rough. Energies are electronic, with no zero-point energy unless they say so. The slab is Pt100, with its lowest 50 atoms held, in a cell of 1.69 nm² by 25 Å, with a dipole correction. Its k-mesh is 2×2 shifted for structures and 2×2 shifted for energies, which are extrapolated from a Gaussian smearing of 0.2 eV. Each energy had a search for lower electronic states. rev-vdW-DF2's also tested for a magnet, and the other methods have spin only where it found one. Wavenumbers are with the slab held still, so by the reduced mass the stretch of a bond to one of its atoms is too low, by up to about half where that atom is much the lighter. Reactants and products are each at their lowest found, and apart, from runs that aren't among those timed here. Free molecules and solids were relaxed in rev-vdW-DF2 too, in cells and meshes of their own, and each method has one cutoff for them and the slab. Atoms count as bonded within 1.22 times the sum of their covalent radii plus 0.1 Å, and hollows of different stacking aren't told apart.", "search": "The learned potential PET-MAD began 18 scans and 40 guesses with the bonds half made, and refined the lowest, which it also tried at 24 other places. Another learned potential climbed from 32 copies of the lowest tops. DFT tried 4 of the lowest paths, and a lower one may exist. Moves between sites and conformers are taken to be faster than the step. One calculator jumped between all these structures, which is the likely cause of any warning on its trajectory's energy.", "known_errors": ["Against 15 barriers of small molecules on Ru, Rh, Ir and NiAl, derived from measurements (three are those of functionals that match molecular beams, one of them RPBE), the mean absolute error was 0.41 eV (46% of the mean size) in rev-vdW-DF2, 0.50 (55%) in r²SCAN+rVV10, 0.35 (39%) in optB88-vdW and 0.16 (18%) in RPBE. On average rev-vdW-DF2 put the 7 from the gas 0.56 eV (77%) too low, the 5 splittings on the surface 0.29 eV (31%) too low and the 3 recombinations 0.28 eV (22%) too high. In rev-vdW-DF2, 29 differences between them of over 0.2 eV (0.87 on average) were 58% off, and 86% had the right sign. So rev-vdW-DF2 missed our pass mark (0.2 eV and 25%, with differences under 50% off and 85% right in sign). RPBE met it. Trends between faces are barely tested. No measured case had a halogen, a precursor or a large ligand, or was on Mo or a silicide.", "In all 26 whole reactions that were checked against tabulated enthalpies (of metal halides, carbonyls and RuO₄), all four methods put the way from the gaseous precursor to the film too far uphill, by a mean 1.6 to 1.9 eV a molecule (47% to 57% of the mean size). Their spread doesn't show this error, and how it's shared among the steps is unknown.", "A random 162 steps were searched again on PET-MAD alone, about three times as hard and from another seed. In rev-vdW-DF2 its top was over 0.1 eV lower (about 14% of a typical barrier) in 24, and that much higher in 11. Only 10 of the lower ones were converged saddles that lead to the products, and those were at most 0.5 eV lower.", "As a test of the program alone, VASP made r²SCAN+rVV10 single points on the same structures for 1099 steps of smaller fragments without spin. Its barriers differed from our DFT code's by a mean 0.004 eV (0.6% of their mean size), and by at most 0.03."], "outcome": "The top is a saddle that was converged on DFT's forces, with a negative curvature along its mode. DFT relaxations from its two sides gave the structures before and after it. Those could stop at 0.05 eV/Å, so either may be a shelf and no true minimum.", "top_above_the_reactants_eV": {"rev-vdW-DF2": 0.27, "r²SCAN+rVV10": 0.34, "optB88-vdW": 0.23, "RPBE": 0.16, "range": "0.18 eV, 72% of their mean size (0.11 eV without RPBE)"}, "top_above_the_free_molecule_eV": {"rev-vdW-DF2": -1.47, "r²SCAN+rVV10": -1.98, "optB88-vdW": -1.5, "RPBE": 0.79, "range": "2.77 eV, 193% of their mean size (0.51 eV without RPBE)", "signs": "differ, but only by RPBE's"}, "reaction_energy_eV": {"rev-vdW-DF2": -1.14, "r²SCAN+rVV10": -1.14, "optB88-vdW": -1.19, "RPBE": -1.65, "range": "0.51 eV, 40% of their mean size (0.05 eV without RPBE)", "signs": "agree"}, "rates": {"about": "By transition-state theory, at kT/h over the highest in free energy of the top and the two sides, with no tunnelling, diffusion or count of equivalent paths. Where two fragments meet, a constant is per site, and is to be multiplied by both coverages. The adsorbate's atoms vibrate harmonically on a rigid slab, with imaginary modes and those under 50 cm⁻¹ raised to that, which understates the entropy of what is loosely bound.", "°C": [200, 300, 400], "forward": {"rev-vdW-DF2_zero_point_change_to_the_top_eV": -0.01, "rev-vdW-DF2_prefactor_over_the_top_at_300_°C_per_s": "3.0e+13", "log10_rate_constant_per_s": {"rev-vdW-DF2": [10.7, 11.2, 11.6], "r²SCAN+rVV10": [9.9, 10.6, 11.1], "optB88-vdW": [11.1, 11.6, 11.9], "RPBE": [11.8, 12.2, 12.4], "range": [1.9, 1.6, 1.3], "range_without_RPBE": [1.2, 1.0, 0.8]}}, "backward": {"rev-vdW-DF2_zero_point_change_to_the_top_eV": -0.06, "rev-vdW-DF2_prefactor_over_the_top_at_300_°C_per_s": "1.1e+12", "log10_rate_constant_per_s": {"rev-vdW-DF2": [-2.4, 0.1, 1.9], "r²SCAN+rVV10": [-3.2, -0.5, 1.4], "optB88-vdW": [-2.4, 0.1, 1.9], "RPBE": [-6.7, -3.4, -1.1], "range": [4.3, 3.5, 3.0], "range_without_RPBE": [0.8, 0.6, 0.5]}}, "from_the_gas": {"about": "Of an ideal gas that is trapped at every collision, and then either leaves or takes this step, on 15 sites a nm².", "collisions_per_site_and_s_at_10_Pa": [6500.0, 5900.0, 5400.0], "log10_chance_per_collision": {"rev-vdW-DF2": [0.0, 0.0, 0.0], "r²SCAN+rVV10": [0.0, 0.0, 0.0], "optB88-vdW": [0.0, 0.0, 0.0], "RPBE": [-15.3, -13.7, -12.6], "range": [15.3, 13.7, 12.6], "range_without_RPBE": [0.0, 0.0, 0.0]}}}, "in_rev-vdW-DF2": {"apart": {"Al(acac)(CH3)2*": "Al to 3 Pt; C to 1 Pt (×3); O to 1 Pt", "Al(acac)(CH3)*": "Al to 3 Pt; C to 1 Pt", "CH3*": "C to 1 Pt"}, "along_the_path": {"before": {"eV_against_the_top_on_the_structures_mesh": -0.08, "parting_Al1–C6_Å": 2.52, "bonded": "Al to 2 Pt; C to 1 Pt (×2); O to 1 Pt"}, "top": {"eV_against_the_top_on_the_structures_mesh": 0.0, "parting_Al1–C6_Å": 2.83, "bonded": "Al to 1 Pt; C to 1 Pt (×2); O to 1 Pt"}, "after": {"eV_against_the_top_on_the_structures_mesh": -0.68, "parting_Al1–C6_Å": 4.28, "bonded": "Al to 3 Pt; C to 1 Pt (×3); O to 1 Pt"}}, "at_the_top": {"bonds_to_the_slab_Å": {"Al1–Pt(s)": [2.34], "C6–Pt(s)": [2.08], "O15–Pt(s)": [2.21], "C16–Pt(s)": [2.17]}, "own_bonds_Å": {"Al1–C2": 1.95, "C10–C14": 1.5, "C14–O15": 1.26, "C14–C16": 1.49, "C16–C18": 1.45, "C18–C19": 1.49, "Al1–O23": 1.81, "C18–O23": 1.3}, "bader_charge_e": 0.9, "bader_charges_e": {"Al1": 2.24, "C2": -0.72, "C6": -0.15, "C10": 0.01, "C14": 0.84, "O15": -1.06, "C16": -0.07, "C18": 0.72, "C19": 0.01, "O23": -1.33}, "work_function_eV": {"clean": 5.94, "with_it": 4.85}, "d_band_centre_of_the_bonded_atoms_when_clean_eV": -2.17, "largest_move_of_a_slab_atom_Å": 0.27, "wavenumbers_cm-1": "33i 35 56 75 91 105 117 120 127 131 138 158 161 185 185 198 219 258 278 342 427 448 467 489 541 566 626 644 667 674 742 766 802 900 953 960 968 984 1022 1144 1174 1179 1267 1305 1334 1337 1376 1384 1389 1393 1399 1408 1417 1421 1427 1478 2896 2921 2922 2932 2982 2994 2994 3002 3007 3023 3024 3050 3057", "structure_Å": "Al1 0.00 0.00 2.30; C2 -0.08 -1.38 3.67; H3 0.94 -1.75 3.87; H4 -0.51 -1.01 4.61; H5 -0.67 -2.25 3.32; C6 -2.82 0.29 2.32; H7 -2.67 -0.72 2.75; H8 -2.19 1.05 2.82; H9 -3.86 0.59 2.49; C10 4.58 3.08 3.42; H11 4.24 3.16 4.47; H12 5.44 3.75 3.28; H13 4.87 2.04 3.24; C14 3.45 3.51 2.52; O15 3.35 4.73 2.22; C16 2.39 2.50 2.24; H17 2.76 1.48 2.40; C18 1.04 2.67 2.73; C19 0.46 3.97 3.15; H20 -0.59 4.03 2.85; H21 0.49 4.00 4.26; H22 1.02 4.83 2.76; O23 0.35 1.61 3.05; Pt(s) 0.34 0.20 0.00; Pt(s) -2.49 0.23 0.27; Pt(s) 3.12 5.10 0.05; Pt(s) 1.71 2.64 0.17"}}, "notes": ["Whatever has over nine atoms other than H is in a wider cell than the rest. Each energy is taken against its own cell's clean slab.", "In RPBE the reactant lies above the free molecule at this structure, so that method's rates here mean little.", "No barrier was sought between the gas and its adsorbed state."], "run_times": ["a search for a fragment's poses with the learned potential PET-MAD (123 atoms): 1,896 s on 16 vCPUs (AMD EPYC).", "a search for a step's saddles with the learned potential PET-MAD (123 atoms): 2,662 s on 16 vCPUs (AMD EPYC).", "rev-vdW-DF2 search for a saddle and its ends in our DFT code, with the learned potential PET-MAD choosing the steps, 2 runs (123 atoms): 1,430 to 4,033 s each on 16 vCPUs (AMD EPYC, Intel Xeon).", "rev-vdW-DF2 relaxation of a slab in our DFT code (100 atoms): 124 s on 16 vCPUs (Intel Xeon).", "rev-vdW-DF2 single point on a slab in our DFT code, with a search for lower electronic states, 3 runs (100 to 123 atoms): 39 to 1,020 s each on 16 vCPUs (AMD EPYC, Intel Xeon).", "r²SCAN+rVV10 single point on a slab in our DFT code, with a search for lower electronic states, 2 runs (100 to 123 atoms): 258 to 538 s each on 16 vCPUs (AMD EPYC, Intel Xeon).", "optB88-vdW single point on a slab in our DFT code, with a search for lower electronic states, 2 runs (100 to 123 atoms): 77 to 83 s each on 16 vCPUs (AMD EPYC).", "RPBE single point on a slab in our DFT code, with a search for lower electronic states, 2 runs (100 to 123 atoms): 81 to 174 s each on 16 vCPUs (Intel Xeon).", "searches for saddles and their ends with a learned potential, and not DFT (123 atoms): 25 s on one shared H100.", "rev-vdW-DF2 force constants of an adsorbate by finite differences in our DFT code, 4 runs (123 atoms): 1,521 to 5,667 s each on 16 vCPUs (AMD EPYC, Intel Xeon)."]}